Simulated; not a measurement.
{"formula": "Cs3Rb2Br5", "space_group": "C2/m", "property": "relaxed structure and formation energy", "method": {"name": "r²SCAN+rVV10", "program": "dft"}, "notes": ["A learned potential took the relaxation's first steps, and DFT finished it. No distortion of lower symmetry was looked for, except any that an order of spins or orbitals brings, so the crystal may be unstable against one.", "The hull is built from a list of measured and predicted phases of these elements, in the same method. Most of those were relaxed by a learned potential and then loosely by DFT, which in a few left the potential's cell as it was.", "A label such as Cs1 counts that element's sites, in the structure's order.", "The formation energy is relative to bcc Cs, bcc Rb and solid Br₂.", "The gap of a halide in r²SCAN+rVV10 is typically 25 to 35% too narrow, by our tests."], "caution": "Some of these results are doubtful; see the notes after them.", "values": {"formation_energy_eV_per_atom": -1.999, "energy_above_hull_meV_per_atom": 31, "cohesive_energy_eV_per_atom": 3.14, "band_gap_eV": 4.84, "gap_is_direct": true, "least_direct_gap_eV": 4.84, "density_g_per_cm3": 3.64, "volume_Å3_per_atom": 44.16, "magnetic_order": "none", "dimensions_of_bonding": 3, "is_polar": false, "nearest_neighbours_Å": {"Rb–Br": 3.45, "Cs–Br": 3.56}, "neighbours": {"Cs1": "6 Br (4 at 3.58 and 2 at 3.61 Å) [CsBr₆ octahedron, angles 86 to 94°]", "Cs2": "6 Br at 3.56 to 3.62 Å [CsBr₆ octahedron, angles 87 to 94°]", "Rb": "6 Br (3 at 3.45, 1 at 3.46 and 2 at 3.48 Å) [RbBr₆ octahedron, angles 86 to 93°]", "Br1": "4 Rb at 3.48 Å and 2 Cs at 3.56 Å", "Br2": "3 Rb at 3.45 Å and 3 Cs (2 at 3.60 and 1 at 3.61 Å)", "Br3": "1 Rb at 3.46 Å and 5 Cs (4 at 3.58 and 1 at 3.62 Å)"}, "lowest_mixture_of_other_formulas": [{"formula": "CsBr", "space_group": "Pm-3m", "share_of_atoms": 0.6, "formation_energy_eV_per_atom": -2.06, "structure_is_from": "the Materials Project"}, {"formula": "RbBr", "space_group": "Pm-3m", "share_of_atoms": 0.4, "formation_energy_eV_per_atom": -1.985, "structure_is_from": "the Materials Project"}], "energy_above_that_mixture_meV_per_atom": 31}, "structure": {"cell": {"a": 16.551, "b": 4.994, "c": 12.298, "beta": 119.66}, "sites": [["Cs", "2a", 0, 0, 0], ["Cs", "4i", 0.2059, 0, 0.7971], ["Rb", "4i", 0.4017, 0, 0.595], ["Br", "2c", 0, 0, 0.5], ["Br", "4i", 0.1958, 0, 0.314], ["Br", "4i", 0.4034, 0, 0.1108]], "relaxed_in": "r²SCAN+rVV10", "before_relaxation": {"source": "a calculated one from the Alexandria database", "space_group": "C2/m", "cell": {"a": 16.947, "b": 5.108, "c": 12.504, "beta": 119.48}, "sites": [["Cs", "2a", 0, 0, 0], ["Cs", "4i", 0.2032, 0, 0.7962], ["Rb", "4i", 0.4012, 0, 0.5967], ["Br", "2c", 0, 0, 0.5], ["Br", "4i", 0.1973, 0, 0.3123], ["Br", "4i", 0.4028, 0, 0.108]]}}, "notes_on_the_results": {"notes": ["The RbBr in the mixture lies 3 meV per atom below its usual form, which is in space group Fm-3m (COD 9009737).", "Learned potentials relaxed some other structures of this formula and put them higher, and DFT didn't calculate them, so one may still be lower. The nearest is in space group Cm, and is estimated to lie about 15 meV per atom higher.", "The relaxed crystal is itself among the listed phases, one from Alexandria.", "No moments survive from a start with parallel spins.", "The band gap is direct, at Γ."], "on_the_method": {"known_error": "On compounds with a large volume per atom in our tests, it missed measured formation enthalpies by 0.06 eV per atom and volumes by 1.7% on average. Its competing phases and elements may have used any of our builds. Put on one zero, their energies agreed within 0.13 meV per atom in nine of ten, but about one magnetic run in fifty ended in another state."}}, "run_times": {"relaxation_and_ground_state": ["The learned potential PET-MAD, first guess at the structure, which DFT may not use (10 atoms): 10 s on 4 vCPUs (Intel Xeon).", "r²SCAN+rVV10 single point (10 atoms, 20 k-points, spin-polarised): 16 s on 4 vCPUs (Intel Xeon).", "r²SCAN+rVV10 relaxation, 2 runs (10 atoms): 9 s (20 k-points, 6 steps) and 12 s (108 k-points, 2 steps) on 16 vCPUs (Intel Xeon).", "r²SCAN+rVV10 single point with band energies (10 atoms, 24 k-points, bands at 64 k-points): 11 s on 16 vCPUs (Intel Xeon).", "r²SCAN+rVV10 single point with band energies (10 atoms, 24 k-points, bands at 5 k-points): 12 s on 4 vCPUs (Intel Xeon).", "Together these used 11 vCPU-minutes."]}}